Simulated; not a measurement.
{"formula": "NiPtSi2", "space_group": "P2_1/m", "property": "electric field gradients and quadrupole couplings", "method": {"name": "r²SCAN", "program": "our DFT code", "known_error": "These runs use's own PAW data, which differ from the ground state's."}, "notes": ["The gradients are for atoms at rest. Vzz is the tensor's principal value of largest size. A coupling is the size of eQVzz/h, for the isotope's tabulated quadrupole moment Q (Stone, IAEA, INDC(NDS)-0833, 2021). A site's number counts its element's sites in the structure's order.", "Spin–orbit coupling is left out, which can move the gradients at and beside Pt. In our tests it moved some heavy elements' by next to nothing, and Bi's in Bi₂Se₃ by over half.", "We haven't compared a gradient at Pt with measurement, so the known error doesn't cover it."], "caution": "Some of these results are doubtful; see the notes after them.", "values": {"sites": {"Ni": {"Vzz_1e21_V_per_m2": -2.47, "asymmetry": 0.17, "isotope": "61Ni", "quadrupole_coupling_size_MHz": 9.69, "highest_NQR_line_MHz": 4.87}, "Pt": {"Vzz_1e21_V_per_m2": 11.7, "asymmetry": 0.27, "Vzz_axis": "along b"}, "Si1": {"Vzz_1e21_V_per_m2": 2.03, "asymmetry": 1.0}, "Si2": {"Vzz_1e21_V_per_m2": -2.69, "asymmetry": 0.86}}}, "structure": {"cell": {"a": 5.298, "b": 3.489, "c": 5.858, "beta": 90.32}, "sites": [["Ni", "2e", 0.0045, 0.25, 0.3078], ["Pt", "2e", 0.5011, 0.25, 0.1994], ["Si", "2e", 0.1608, 0.25, 0.918], ["Si", "2e", 0.7023, 0.25, 0.5812]], "relaxed_in": "r²SCAN", "starting_structure": "an ordered model of a disordered alloy, made by putting other elements into a structure from the Materials Project or the Crystallography Open Database and relaxing it with the learned potential PET-OMat"}, "ground_state": {"method": "r²SCAN", "program": "our DFT code", "energy_above_hull_meV_per_atom": 0, "magnetic_order": "none"}, "notes_on_the_results": {"notes": ["By Löwdin's projections in our DFT code, Pt's d orbitals hold 8.93 electrons, and dxy + dx²−y² − (dxz + dyz)/2 − dz² is −0.05, with z along the axis of Vzz. These counts move charge from anions to cations, so they compare only between sites with like neighbours, and to about 0.03 electron. A positive imbalance makes Vzz more positive, but uneven p orbitals, which aren't counted, often outweigh it.", "The gradient at Pt is what is left of large parts that cancel.", "The gradient at Ni is less sure than the known error says. In our repeats of gradients over 0.3 × 10²¹ V/m² that passed our other checks, our DFT code's and VASP's sizes differed by over a quarter at 17 of 48 sites of Ni, against 4% of the sites of most other elements.", "At Ni, Si1 and Si2, a coarser mesh of k-points may change the gradient by up to a quarter, or by 0.04 × 10²¹ V/m² where it is small.", "Where the asymmetry is near 1, Vzz's sign and axis say little."]}, "run_times": {"this_property": ["Our DFT code, r²SCAN single point with electric field gradients (8 atoms, 3,520 k-points): 98 s on 4 vCPUs (Intel Xeon).", "Our DFT code, r²SCAN single point with electric field gradients on a coarser k-mesh as a check (8 atoms, 1,664 k-points): 81 s on 4 vCPUs (Intel Xeon).", "Our DFT code, r²SCAN single point (8 atoms, 784 k-points): 8 s on 16 vCPUs (AMD EPYC).", "Together these used 14 vCPU-minutes."]}}